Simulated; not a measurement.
{"formula": "Rh5Zn3", "space_group": "Cmmm", "property": "electric field gradients and quadrupole couplings", "method": {"name": "r²SCAN", "program": "dft", "known_error": "In our tests on 74 crystals, 83 quadrupole couplings of various elements lay typically 10% from the measured ones, and within 25% four times in five, though small ones can be far off."}, "notes": ["The gradients are for atoms at rest. Vzz is the tensor's principal value of largest size. A coupling is the size of eQVzz/h, for the isotope's tabulated quadrupole moment Q (Stone, IAEA, INDC(NDS)-0833, 2021). A site's number counts its element's sites in the structure's order."], "caution": "Some of these results are doubtful; see the notes after them.", "values": {"sites": {"Rh1": {"Vzz_1e21_V_per_m2": 2.32, "asymmetry": 0.63}, "Rh2": {"Vzz_1e21_V_per_m2": 4.1, "asymmetry": 0.4}, "Rh3": {"Vzz_1e21_V_per_m2": -2.79, "asymmetry": 0.09}, "Zn1": {"Vzz_1e21_V_per_m2": -0.53, "asymmetry": 0.93, "Vzz_axis": "along c", "isotope": "67Zn", "quadrupole_coupling_size_MHz": 1.57, "highest_NQR_line_MHz": 0.421}, "Zn2": {"Vzz_1e21_V_per_m2": -0.06, "asymmetry": 0.88, "Vzz_axis": "along a", "isotope": "67Zn", "quadrupole_coupling_size_MHz": 0.185, "highest_NQR_line_MHz": 0.05}}}, "structure": {"cell": {"a": 6.097, "b": 8.433, "c": 4.215}, "sites": [["Rh", "2a", 0, 0, 0], ["Rh", "4e", 0.25, 0.25, 0], ["Rh", "4h", 0.2623, 0, 0.5], ["Zn", "2b", 0.5, 0, 0], ["Zn", "4j", 0, 0.24, 0.5]], "relaxed_in": "r²SCAN", "starting_structure": "a calculated one from the Alexandria database"}, "ground_state": {"method": "r²SCAN", "program": "dft", "energy_above_hull_meV_per_atom": 92, "magnetic_order": "none"}, "notes_on_the_results": {"notes": ["At Rh1, Rh2 and Rh3, a coarser mesh of k-points may change the gradient by up to a quarter, or by 0.04 × 10²¹ V/m² where it is small.", "Where the asymmetry is near 1, Vzz's sign and axis say little."]}, "run_times": {"this_property": ["r²SCAN single point with electric field gradients, 2 runs (8 atoms): 13 s (1,728 k-points) and 31 s (3,920 k-points) on 16 vCPUs (AMD EPYC)."]}}